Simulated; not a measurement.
{"formula": "CdF2", "space_group": "Fm-3m", "property": "the elastic constants, and the bulk, shear and Young's moduli", "method": {"name": "small strains, starting from the crystal as relaxed in revPBE+D3", "program": "our DFT code", "run_in": "revPBE+D3", "as_run": ["Our DFT code strained the relaxed crystal, in revPBE+D3."], "in_general": "The cell is strained slightly along each independent direction, its atoms are relaxed, and the elastic constants are read from the stresses, in the ground state's own method and magnetic order. The moduli are Hill's means for a dense polycrystal at 0 K. They say how a perfect crystal gives at first, and nothing of when it yields or breaks. Our DFT code, VASP or ABINIT gives the forces and stresses, and our own scripts fit the constants to them. Outside our DFT code they also relax the atoms, and they correct VASP's stress for its cutoff."}, "notes": ["Our DFT code strained the relaxed crystal, in revPBE+D3."], "structure": {"cell": {"a": 5.476}, "sites": [["Cd", "4a", 0, 0, 0], ["F", "8c", 0.25, 0.25, 0.25]], "relaxed_in": "revPBE+D3", "starting_structure": "a measured one from the Crystallography Open Database"}, "values": {"bulk_modulus_in_GPa": 92, "shear_modulus_in_GPa": 27, "Young's_modulus_in_GPa": 74}, "notes_on_the_results": {"notes": ["Elastic constants in GPa (atoms relaxed under strains of about 1%): C₁₁ = 161, C₁₂ = 57.3, C₄₄ = 17.0.", "A polycrystal, by Hill's mean: bulk modulus 92.0 GPa, shear modulus 27.2 GPa, Young's modulus 74.2 GPa, Poisson's ratio 0.37."]}, "run_times": {"this_calculation": ["Our DFT code, revPBE+D3 relaxation in a fixed cell for the elastic constants, 2 runs (3 atoms, 432 k-points, 3 steps): 2 to 4 s each on 4 vCPUs (Intel Xeon)."]}}